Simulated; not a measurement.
{"formula": "Sr2PdO3", "space_group": "Immm", "property": "Raman spectrum", "method": {"name": "harmonic modes at Γ, from force constants, Born charges and Raman tensors by perturbation theory in r²SCAN, with Placzek's formula for a powder's areas at 532 nm and 300 K, off resonance", "program": "The DFT code, with our own scripts for the modes, their symmetries and their areas", "known_error": "In our tests on 40 insulators, half of 110 measured Raman lines were met within 1.4%, and nine in ten within 7%; none of those crystals had an imaginary mode at Γ."}, "notes": ["Strongest means of largest area. Widths aren't calculated, and a narrow line may stand taller.", "Only a few kinds of bond are examined in naming a mode's motion, so it may also stretch others."], "caution": "Some of these results are doubtful; see the notes after them.", "structure": {"cell": {"a": 3.533, "b": 4, "c": 12.797}, "sites": [["Sr", "4i", 0, 0, 0.353], ["Pd", "2a", 0, 0, 0], ["O", "2d", 0.5, 0, 0.5], ["O", "4i", 0, 0, 0.1602]], "relaxed_in": "r²SCAN", "starting_structure": "a measured one from the Crystallography Open Database"}, "values": {"lines_allowed_by_symmetry": 6, "strongest_line_cm-1": null, "strongest_line_percent_of_area": null, "strongest_line_efficiency_1e-9_per_cm_per_sr": null, "total_efficiency_1e-9_per_cm_per_sr": null, "lines": [{"frequency_cm-1": 116, "symmetry": "B2g", "area_percent_of_strongest": null, "kinetic_energy_and_motion": "Sr 94%"}, {"frequency_cm-1": 119, "symmetry": "B3g", "area_percent_of_strongest": null, "kinetic_energy_and_motion": "Sr 99%"}, {"frequency_cm-1": 188, "symmetry": "B2g", "area_percent_of_strongest": null, "kinetic_energy_and_motion": "O 94%"}, {"frequency_cm-1": 207, "symmetry": "Ag", "area_percent_of_strongest": null, "kinetic_energy_and_motion": "Sr 100%"}, {"frequency_cm-1": 270, "symmetry": "B3g", "area_percent_of_strongest": null, "kinetic_energy_and_motion": "O 99%"}, {"frequency_cm-1": 544, "symmetry": "Ag", "area_percent_of_strongest": null, "kinetic_energy_and_motion": "O 100%; stretches Pd–O"}], "optical_modes_by_where_symmetry_allows_them": {"Raman": "2Ag + 2B2g + 2B3g", "infrared": "3B1u + 3B2u + 3B3u"}, "mean_electronic_permittivity": 5.07}, "ground_state": {"method": "r²SCAN", "program": "dft", "energy_above_hull_meV_per_atom": 0, "magnetic_order": "none"}, "notes_on_the_results": {"notes": ["By the unsettled areas, the line of largest area, at 544 cm⁻¹ and of symmetry Ag, has an efficiency of 502 × 10⁻⁹ per cm and steradian, and 67% of the area of all the lines. Together, they have 746 × 10⁻⁹ per cm and steradian.", "No strongest line or area counts as a value, since the structure is unstable as calculated.", "In the vibration at 544 cm⁻¹, with the largest move of an atom taken as 0.1 Å, the first-order changes of length include 0.00 to +0.10 Å for Pd–O (2.00 to 2.05 Å long, and changing most at 2.05) and −0.10 to +0.01 Å for Sr–O (2.47 to 2.67 Å long, and changing most at 2.47).", "For the three strongest lines by the unsettled areas, the sites with at least 15% of the kinetic energy are: O2 (100%) in the Ag line at 544 cm⁻¹; O2 (99%) in the B3g line at 270 cm⁻¹; Sr (100%) in the Ag line at 207 cm⁻¹. An element's sites are numbered in the structure's order.", "With a least direct gap of only 0.93 eV in r²SCAN, the Raman strengths are rough, and in our test a gap of 1.2 eV gave ZnO the wrong strongest line. They grow fast as a gap narrows, so any error in the gap shows in them, and a laser of 2.33 eV that is near the real gap, or above it, gives other strengths, by resonance.", "An imaginary frequency means that in r²SCAN the crystal would distort along that vibration. Moving the atoms along the vibration at 89i cm⁻¹ would lower the space group to Imm2.", "An imaginary mode, B3u at 89i cm⁻¹, isn't Raman-active, and so isn't among the lines.", "Its harmonic spectrum, by frozen waves, has a mode of 89i cm⁻¹ at Γ, so the crystal may distort at 0 K, and all of this is for the undistorted structure.", "The remaining notes are on the crystal's structure and ground state.", "In our tests on compounds of Rh, Ir, Pd, Pt or Au with oxygen or a halogen, so narrow a gap in r²SCAN was typically 45 to 65% narrower than HSE06's, which may itself be too wide."]}, "run_times": {"this_property": ["r²SCAN DFPT Γ-point phonons, permittivity and Born charges with their ground state (6 atoms, 243 k-points, further k-points of its own for the field's response): 24 s on 16 vCPUs (AMD EPYC).", "r²SCAN DFPT Raman tensors and χ⁽²⁾ with their ground state (6 atoms, 7×7×7 k-mesh, 13×13×13 k-mesh for the density and further k-points of its own for the field's response): 2.3 min on 16 vCPUs (AMD EPYC).", "Together these used 44 vCPU-minutes."]}}